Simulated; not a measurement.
{"formula": "Y5Hf3N8", "space_group": "R-3m", "property": "optical response and colour of a metal", "method": {"name": "r²SCAN", "program": "dft", "known_error": "In our tests on 21 metals, its reflectance near 633 nm missed the measured one by 4 percentage points in the median, but by 19 to 28 in copper, TiN and AuAl₂, and in an earlier test by 38 in VN."}, "notes": ["The spectrum is that of independent particles, without local fields or spin–orbit coupling. The free electrons' damping isn't calculated, but taken as 0.1 eV. The transitions between bands are smeared by 0.1 eV, and their lifetimes, which would smooth peaks and dips, are left out.", "A reflectance is a flat surface's at normal incidence, and the colour is that of its mirror reflection in daylight. They and ε are means over polarisations. The film is free-standing and has that mean ε, and the sunlight is AM1.5G. The sphere is far smaller than the wavelength, and a value for a range is a mean over photon energy. The dip is the lowest clear local minimum from 390 to 750 nm, and its place is only rough.", "The lowest plasmon is taken as the first energy at which ε₁ rises through zero with an ε₂ under 2, or under 5 if that zero is sharp. The strongest peak of energy loss can lie far higher."], "values": {"unscreened_plasma_energy_of_free_electrons_eV": 5.76, "polarisation_of_plasmon_and_onset": "none, as they are those of the mean ε", "lowest_plasmon_eV": 2.2, "interband_onset_eV": null, "width_of_clear_window_above_plasmon_eV": 0.67, "reflectance_percent": {"450 nm": 12, "550 nm": 6, "633 nm": 74, "650 nm": 78}, "permittivity_at_633_nm": {"ε1": -2.2, "ε2": 0.73}, "dip_in_reflectance": {"wavelength_nm": 530, "reflectance_percent": 1}, "interband_ε2": {"0.5 eV": 9.3, "0.75 eV": 2.5, "1 eV": 1.3, "1.25 eV": 0.79, "1.5 eV": 0.54, "2 eV": 0.28, "3 eV": 1.6, "5 eV": 4.2}, "plasmonic_quality_−ε1/ε2_at_633_nm": 3.0, "colour_CIELAB": {"L*": 57, "a*": 60, "b*": 30, "C*": 67}, "sunlight_absorbed_by_an_opaque_piece_percent": 36, "daylight_through_a_10_nm_film_percent": 94, "width_of_hyperbolic_range_eV": 0.0, "absorption_of_a_small_sphere_in_water_um2_per_um3": {"400 to 700 nm": 30, "700 to 1350 nm": 12}, "mean_interband_ε2_from_800_to_2500_nm": 2.0}, "structure": {"cell": {"a": 6.677, "c": 16.497}, "sites": [["Y", "3a", 0, 0, 0], ["Y", "3b", 0, 0, 0.5], ["Y", "9d", 0.5, 0, 0.5], ["Hf", "9e", 0.5, 0, 0], ["N", "6c", 0, 0, 0.2578], ["N", "18h", 0.1606, 0.8394, 0.5895]], "relaxed_in": "r²SCAN", "starting_structure": "a calculated one from the Alexandria database"}, "ground_state": {"method": "r²SCAN", "program": "dft", "energy_above_hull_meV_per_atom": 7, "magnetic_order": "none"}, "notes_on_the_results": {"notes": ["With the transitions between bands, the lowest plasmon lies at 2.20 eV, where the mean ε₁ rises through zero and ε₂, with the free electrons' part, is 0.54. By axis, the lowest plasmons are: 2.19 eV across c and 2.21 eV along c.", "The mean ε₂ of the transitions between bands is already over 1 at 0.3 eV, the lowest energy that is looked at, so no onset is given. But it falls under 1 higher up. Counting only energies below 5 eV, it stays there longest from 1.12 eV, and that stretch ends at 2.87 eV. It stays under 1 from the plasmon up to 2.87 eV, which is a clear window of 0.67 eV.", "At 633 nm, depending on the polarisation, it reflects 72% across c and 79% along c, a contrast of 7 points.", "Between 0.5 and 5 eV, a small sphere of it in water absorbs with its most prominent peak at 1.84 eV, where its cross-section for each volume is 231 μm² per μm³ and ε is −3.6 + 0.71i. The sphere's plasmon needs ε₁ near −3.5 and a small ε₂."]}, "run_times": {"this_property": ["r²SCAN single point with independent-particle optics (16 atoms, 7×7×7 k-mesh, 107 empty bands): 96 min on 4 vCPUs (AMD EPYC)."]}}